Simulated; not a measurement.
{"formula": "CoIr3", "space_group": "I4/mmm", "property": "magnetocrystalline anisotropy and orbital moments", "method": {"name": "r²SCAN with spin–orbit coupling, in the projected form, by second variation, summed by tetrahedra", "program": "dft", "known_error": "On 20 ferromagnetic metals in our tests, given their measured structures and orders, it had the measured easy direction for 16 and the anisotropy constant within a factor of two for 10, but another order can reverse its sign. r²SCAN has no unique form for spins that can tilt. On 60 random magnets with small cells, in the DFT code but with smearing, older PAW data and coarser k-meshes, the spin–orbit part in its multicollinear form, which we trust less, differed from the projected form's by a median of 21%, and had the other sign for 6. In the projected form, second variation came within 10% of self-consistent runs for 56 of the 58 of those that had both."}, "notes": ["With so heavy an element, second variation can be a third off a self-consistent result.", "The anisotropy is for 0 K, and includes the dipolar energy. We haven't tested the orbital moments against measurements.", "An element's sites are numbered as they come in the structure.", "The remaining notes are on the crystal's structure and ground state.", "r²SCAN puts the magnetic metals Cr, Fe and Co too low in energy beside many of their compounds, so one that has been made can seem unstable, most of all where that element is among its competing phases.", "A non-collinear magnetic order, of which none was calculated, may be lower.", "r²SCAN can give a metal moments that are too large, or that the real one lacks, and can choose the wrong order."], "caution": "The crystal's structure or ground state is in some doubt; see the notes after the results.", "values": {"anisotropy_constant_MJ_per_m3": -2.5, "anisotropy_energy_meV_per_magnetic_atom": -0.85, "easy_plane_at_right_angles_to": "c", "direction_is_clear_of_the_k_point_error": true, "field_that_turns_it_out_of_the_plane_T": 11, "spin_magnetisation_T": 0.56, "orbital_moments_μB": {"spins along c": {"Co": 0.046, "Ir1": 0.001, "Ir2": 0.042}, "spins along [110]": {"Co": 0.089, "Ir1": -0.013, "Ir2": 0.045}}}, "structure": {"cell": {"a": 3.804, "c": 7.494}, "sites": [["Co", "2a", 0, 0, 0], ["Ir", "2b", 0, 0, 0.5], ["Ir", "4d", 0, 0.5, 0.25]], "relaxed_in": "r²SCAN", "starting_structure": "a calculated one from the Alexandria database"}, "ground_state": {"method": "r²SCAN", "program": "dft", "energy_above_hull_meV_per_atom": 3, "magnetic_order": "ferromagnetic"}, "notes_on_the_results": {"notes": ["Spin–orbit coupling is added to the collinear state by second variation. In r²SCAN the spin moments within atomic spheres are Co 2.07, Ir1 0.08, Ir2 0.28 μB.", "The spins lie in the plane at right angles to c. Along c they cost 0.85 meV per magnetic atom more, so K = −2.50 MJ/m³, to within about 0.25 from the k-points and how they are summed.", "In meV per magnetic atom, the energy along [110] less that along c is made of −0.93 from spin–orbit coupling in second variation with smearing, +0.09 from removing the smearing and +0.00 from the dipolar fields between the atoms (without a sample's shape). Half the change in each element's spin–orbit energy is Co −1.33, Ir +0.73. That splits what two elements cause together equally between them, and would add up to the first part if second order were exact. Here the shares add up to −0.61, which is far from it, so they are at best a rough guide to which element causes the anisotropy.", "Orbital moments are means over a site's atoms, projected on orthogonalised (Löwdin) atomic orbitals, in second variation, and positive where parallel to the atom's spin.", "As a magnet it has no easy axis, and so no magnetic hardness.", "The dipolar part is summed over the spin density of the run without spin–orbit coupling. It leaves out each atom's field on itself, taking an atom to be all the points that lie nearest to it.", "In its projected form, r²SCAN sees the spin density only along the direction that is being tested, so a tilt of the spins away from that direction has no exchange field.", "The finest k-mesh has 23,328 points. The directions' energies are summed on it by tetrahedra, which have no smearing but converge more slowly with the k-mesh. The density, the spin and orbital moments and the elements' shares have a Gaussian smearing of 0.1 eV. The PAW data and the cutoff, of 627 eV, are the defaults of the DFT code.", "The remaining notes are on the crystal's structure and ground state.", "Learned potentials relaxed some other structures of this formula and put them higher, and DFT didn't calculate them, so one may still be lower."]}, "run_times": {"this_property": ["r²SCAN single point (4 atoms, 864 k-points, spin-polarised): 17 s on 4 vCPUs (Intel Xeon).", "NumPy and SciPy, dipolar sum over the spin density: 2 s on 4 vCPUs (Intel Xeon).", "r²SCAN single point with force-theorem magnetic anisotropy, continued from the converged state, 2 runs (4 atoms, 864 k-points, spin-polarised): 1.9 min (6,912-point k-mesh for the non-self-consistent bands) and 4.1 min (23,328-point k-mesh for the non-self-consistent bands) on 4 vCPUs (Intel Xeon).", "Together these used 25 vCPU-minutes."]}}